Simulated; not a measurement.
{"formula": "Ag8SnSe6", "space_group": "Pmn2_1", "property": "the gap and the moments in a hybrid functional", "method": {"name": "a hybrid functional, starting from the crystal as relaxed in r²SCAN", "program": "dft", "settings": {"hybrid": "r2SCANh"}, "run_in": "r²SCANh", "as_run": ["The DFT code calculated the crystal as relaxed in r²SCAN, with no atom moved, in r²SCANh, which has 10% exact exchange at every range, with the rest of exchange and correlation from r²SCAN."], "in_general": "Bands and any moments are made self-consistent in the hybrid from the ground state's magnetic order, with atoms held and without spin–orbit coupling. The less a crystal screens, the more exact exchange it needs. In our tests against 125 nonmagnetic solids' measured gaps, HSE06 was mostly nearer where PBE0 gave under 5 eV, which averaged 0.5 too wide. PBE0 was nearer above. Beyond 6.5 eV both fell short. The DFT code gives the levels and the moments, and our own scripts find the band edges among them.", "caveats": ["Those differ slightly, which adds to the error of any difference between the runs, and can by itself fail a check."]}, "notes": ["The DFT code calculated the crystal as relaxed in r²SCAN, with no atom moved, in r²SCANh, which has 10% exact exchange at every range, with the rest of exchange and correlation from r²SCAN."], "structure": {"cell": {"a": 8.057, "b": 7.843, "c": 11.028}, "sites": [["Ag", "2a", 0, 0.1224, 0], ["Ag", "2a", 0, 0.2096, 0.4288], ["Ag", "4b", 0.2181, 0.6663, 0.0978], ["Ag", "4b", 0.212, 0.612, 0.8244], ["Ag", "4b", 0.1921, 0.0338, 0.2226], ["Sn", "2a", 0, 0.7486, 0.475], ["Se", "2a", 0, 0.3128, 0.2031], ["Se", "2a", 0, 0.5007, 0.6225], ["Se", "2a", 0, 0.7915, 0.9561], ["Se", "2a", 0, 1.0051, 0.613], ["Se", "4b", 0.2405, 0.2538, 0.8479]], "relaxed_in": "r²SCAN", "starting_structure": "a measured one from the Crystallography Open Database"}, "values": {"band_gap_by_r²SCANh_in_eV": 0.89}, "notes_on_the_results": {"notes": ["Band gap (r²SCANh): 0.89 eV, direct, at Γ. r²SCAN's own gap is 0.37 eV, and direct."]}, "run_times": {"this_calculation": ["r²SCANh single point (30 atoms, 24 k-points): 59 s on 32 vCPUs (AMD EPYC).", "r²SCANh single point with band energies (30 atoms, 24 k-points, bands at 5 k-points): 2.3 min on 32 vCPUs (AMD EPYC).", "r²SCANh single point (30 atoms, 24 k-points): 5.5 min on 32 vCPUs (AMD EPYC).", "Together these used 4.7 vCPU-hours."]}}